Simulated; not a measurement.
{"series": "B in the voids of amorphous conductors", "what_changes": "the host", "about": "These values are gathered from the members' own records, and the series may have further members that aren't given here. A pair of members is compared in the methods that have both. The methods disagree on it if two put it in opposite orders, each by more than any stated margin, and it's otherwise too close to tell if one is within that margin. Signs are counted likewise. A percentage is null where the mean size is within the margin. Agreement between methods doesn't show that they're right.", "quantities": [{"quantity": "the mean solution energy of an extra atom that was put into a void, against its element, in eV", "methods_and_checks": [{"for": ["amorphous Al₆₀Ti₄₀", "amorphous Co₅₀Ta₅₀", "amorphous Co₅₀Ti₅₀", "amorphous Co₅₀Zr₅₀", "amorphous Co₅₅W₄₅", "amorphous Cu₅₀Ta₅₀", "amorphous Cu₅₀Zr₅₀", "amorphous Ni₅₀Ta₅₀", "amorphous Ni₅₀Zr₅₀", "amorphous Ni₅₅W₄₅", "amorphous Ni₆₀Nb₄₀", "amorphous Ru₅₀Ta₅₀", "amorphous Ru₅₀Ti₅₀", "amorphous Ru₅₀Zr₅₀", "amorphous Ru₇₀Ta₃₀", "amorphous Ti₆₀Ni₄₀"], "about": "Plane-wave PAW DFT, on paths that a learned potential proposed, in cells of 100 to 120 atoms that learned potentials quenched. The other methods are single points on them, and PBEsol's and RPBE's are scaled to their own volumes. This missed its check. In 16 scored cases in glasses of metals alone, the main method's mean barrier was on average 48% from the measured activation energy of diffusion (Hahn et al., 1987; Dörner and Mehrer, 1991; Sharma et al., 1994; Faupel et al., 2003; Rigoni et al., 2024), and too low in all, where our mark was 20%. So these single hops' barriers and rates shouldn't be taken for those of long-range diffusion. Changes between guests in one glass were off by a mean of 0.18 eV, or 65% of their measured size, and 8 of the 8 over 0.3 eV had the right sign. Ag's mean barrier in CuZr was 32% over a doubtful measurement that we had set aside beforehand. No solution energy was checked. Sites differ, so in nitrides and carbides a case's mean solution energy has a standard error of about 0.24 eV (34% of its typical size), and its mean barrier one of 0.23 eV (18%). In other hosts those are 0.16 eV (26%) and 0.18 eV (16%)."}, {"for": ["amorphous Co₂₀Fe₆₀B₂₀", "amorphous Co₆₉W₁₄P₁₇", "amorphous Ni₈₀P₂₀", "amorphous Pd₈₀Si₂₀", "amorphous Ru₇₂B₂₈", "amorphous Ru₈₀P₂₀"], "about": "Plane-wave PAW DFT, on paths that a learned potential proposed, in cells of 100 to 120 atoms that learned potentials quenched. The other methods are single points on them, and PBEsol's and RPBE's are scaled to their own volumes. This missed its check. In 16 scored cases in Pd–Cu–Si and Fe–Ni–B glasses, the main method's mean barrier was on average 58% from the measured activation energy of diffusion (as tabulated by Faupel et al., Rev. Mod. Phys., 2003), and too low in all, where our mark was 25%. So these single hops' barriers and rates shouldn't be taken for those of long-range diffusion. Changes between guests in one glass were off by a mean of 0.84 eV, or 95% of their measured size, and 29 of the 45 over 0.3 eV had the right sign. No solution energy was checked. Sites differ, so in nitrides and carbides a case's mean solution energy has a standard error of about 0.24 eV (34% of its typical size), and its mean barrier one of 0.23 eV (18%). In other hosts those are 0.16 eV (26%) and 0.18 eV (16%)."}, {"for": ["amorphous Hf₄₁Si₁₁N₄₈", "amorphous MoN", "amorphous Mo₂C", "amorphous Mo₃₆Si₁₈N₄₆", "amorphous NbN", "amorphous Ru₃₇Ta₃₇N₂₆", "amorphous Ru₄₆W₂₈N₂₆", "amorphous TaB₂", "amorphous TaC", "amorphous TaN", "amorphous Ta₂N", "amorphous Ta₃₆Si₁₄N₅₀", "amorphous Ta₃₉Al₁₄N₄₇", "amorphous Ta₄N", "amorphous Ta₄N₅", "amorphous Ta₄₀W₃₅Si₂₅", "amorphous Ta₅₀C₂₅N₂₅", "amorphous Ta₅₀N₃₂O₁₈", "amorphous Ta₅₀Si₂₀N₃₀", "amorphous Ta₇₅Si₂₅", "amorphous TiB₂", "amorphous TiN", "amorphous TiSi", "amorphous Ti₃₅Al₁₅N₅₀", "amorphous Ti₃₅Si₂₂N₄₃", "amorphous Ti₃₇Al₂₇C₃₆", "amorphous Ti₃₈B₂₅N₃₇", "amorphous Ti₄₂C₁₇N₄₁", "amorphous Ti₄₂Si₈N₅₀", "amorphous Ti₄₇N₃₃O₂₀", "amorphous VN", "amorphous WN", "amorphous WSi₂", "amorphous W₂C", "amorphous W₂N", "amorphous W₃₆Si₁₄N₅₀", "amorphous W₃₉Si₂₃N₃₈", "amorphous W₄N", "amorphous W₅₀Si₂₀N₃₀", "amorphous W₆₄B₂₀N₁₆", "amorphous ZrB₂", "amorphous Zr₄₁Si₁₁N₄₈"], "about": "Plane-wave PAW DFT, on paths that a learned potential proposed, in cells of 100 to 120 atoms that learned potentials quenched. The other methods are single points on them, and PBEsol's and RPBE's are scaled to their own volumes. This missed its check. It rests on three loose measurements of Cu's activation energy, with a mark of 25% on average. The last probably includes the energy of solution, and our mean top over the element is 58% under it. We found no value that we could use for amorphous Ta–N, Ta–Si–N, Ti–Si–N, W–N or a carbide. In 32 scored cases in metallic glasses the same barrier was on average 53% off, and too low in all. So these single hops' barriers and rates shouldn't be taken for those of long-range diffusion. No solution energy was checked. Sites differ, so in nitrides and carbides a case's mean solution energy has a standard error of about 0.24 eV (34% of its typical size), and its mean barrier one of 0.23 eV (18%). In other hosts those are 0.16 eV (26%) and 0.18 eV (16%)."}], "members": [{"member": "amorphous Al₆₀Ti₄₀"}, {"member": "amorphous Co₂₀Fe₆₀B₂₀"}, {"member": "amorphous Co₅₀Ta₅₀"}, {"member": "amorphous Co₅₀Ti₅₀"}, {"member": "amorphous Co₅₀Zr₅₀"}, {"member": "amorphous Co₅₅W₄₅"}, {"member": "amorphous Co₆₉W₁₄P₁₇"}, {"member": "amorphous Cu₅₀Ta₅₀", "r²SCAN": -0.59, "PBEsol": -0.59, "RPBE": -0.44}, {"member": "amorphous Cu₅₀Zr₅₀", "r²SCAN": -0.73, "PBEsol": -0.71, "RPBE": -0.65}, {"member": "amorphous Hf₄₁Si₁₁N₄₈", "r²SCAN": 0.56, "PBEsol": 0.51, "RPBE": 0.57}, {"member": "amorphous MoN"}, {"member": "amorphous Mo₂C", "note": "In 1 of 6 places it took a host atom's site.", "r²SCAN": -0.09, "PBEsol": -0.24, "RPBE": -0.11}, {"member": "amorphous Mo₃₆Si₁₈N₄₆"}, {"member": "amorphous NbN", "r²SCAN": 0.33, "PBEsol": 0.14, "RPBE": 0.41}, {"member": "amorphous Ni₅₀Ta₅₀", "r²SCAN": -0.99, "PBEsol": -0.98, "RPBE": -0.9}, {"member": "amorphous Ni₅₀Zr₅₀", "r²SCAN": -1.01, "PBEsol": -0.96, "RPBE": -0.87}, {"member": "amorphous Ni₅₅W₄₅", "r²SCAN": -1.26, "PBEsol": -1.28, "RPBE": -1.11}, {"member": "amorphous Ni₆₀Nb₄₀", "r²SCAN": -0.93, "PBEsol": -0.95, "RPBE": -0.84}, {"member": "amorphous Ni₈₀P₂₀"}, {"member": "amorphous Pd₈₀Si₂₀", "r²SCAN": -0.21, "PBEsol": -0.45, "RPBE": -0.22}, {"member": "amorphous Ru₃₇Ta₃₇N₂₆", "note": "In 1 of 6 places it took a host atom's site. Its record has doubts on 1 of 6 places.", "r²SCAN": 0.2, "PBEsol": 0.06, "RPBE": 0.18}, {"member": "amorphous Ru₄₆W₂₈N₂₆", "note": "In 1 of 6 places it took a host atom's site.", "r²SCAN": -0.71, "PBEsol": -0.76, "RPBE": -0.58}, {"member": "amorphous Ru₅₀Ta₅₀", "r²SCAN": -1.14, "PBEsol": -1.2, "RPBE": -1.07}, {"member": "amorphous Ru₅₀Ti₅₀", "note": "5 of 6 places gave a value. Its record has doubts on 1 of 6 places.", "r²SCAN": -0.72, "PBEsol": -0.8, "RPBE": -0.68}, {"member": "amorphous Ru₅₀Zr₅₀", "r²SCAN": -0.78, "PBEsol": -0.81, "RPBE": -0.71}, {"member": "amorphous Ru₇₀Ta₃₀", "r²SCAN": -1.0, "PBEsol": -1.03, "RPBE": -0.94}, {"member": "amorphous Ru₇₂B₂₈", "r²SCAN": -0.7, "PBEsol": -0.81, "RPBE": -0.67}, {"member": "amorphous Ru₈₀P₂₀", "note": "Its record has doubts on 1 of 6 places.", "r²SCAN": -0.48, "PBEsol": -0.61, "RPBE": -0.47}, {"member": "amorphous TaB₂", "r²SCAN": 0.45, "PBEsol": 0.2, "RPBE": 0.38}, {"member": "amorphous TaC", "note": "Its record has doubts on 2 of 6 places.", "r²SCAN": 0.24, "RPBE": 0.19}, {"member": "amorphous TaN", "r²SCAN": 0.53, "PBEsol": 0.27, "RPBE": 0.58}, {"member": "amorphous Ta₂N", "note": "In 1 of 6 places it took a host atom's site. Its record has doubts on 2 of 6 places.", "r²SCAN": -0.43, "PBEsol": -0.47}, {"member": "amorphous Ta₃₆Si₁₄N₅₀", "note": "Its record has doubts on 2 of 6 places.", "r²SCAN": 0.03, "PBEsol": -0.15, "RPBE": 0.1}, {"member": "amorphous Ta₃₉Al₁₄N₄₇", "note": "In 1 of 6 places it took a host atom's site. Its record has doubts on 1 of 6 places.", "r²SCAN": 0.85, "PBEsol": 0.78, "RPBE": 0.84}, {"member": "amorphous Ta₄N", "note": "In 1 of 6 places it took a host atom's site.", "r²SCAN": -1.29, "PBEsol": -1.29, "RPBE": -1.18}, {"member": "amorphous Ta₄N₅", "note": "Its record has doubts on 1 of 6 places.", "PBEsol": 0.05, "RPBE": 0.4}, {"member": "amorphous Ta₄₀W₃₅Si₂₅", "note": "Its record has doubts on 2 of 6 places.", "r²SCAN": -0.53, "PBEsol": -0.62, "RPBE": -0.49}, {"member": "amorphous Ta₅₀C₂₅N₂₅", "r²SCAN": 0.04, "PBEsol": -0.27, "RPBE": 0.07}, {"member": "amorphous Ta₅₀N₃₂O₁₈", "note": "Its record has doubts on 2 of 6 places.", "r²SCAN": 0.16, "PBEsol": 0.09, "RPBE": 0.35}, {"member": "amorphous Ta₅₀Si₂₀N₃₀", "note": "Its record has doubts on 2 of 6 places.", "r²SCAN": 0.39, "PBEsol": 0.29, "RPBE": 0.41}, {"member": "amorphous Ta₇₅Si₂₅", "r²SCAN": -0.7, "PBEsol": -0.74, "RPBE": -0.63}, {"member": "amorphous TiB₂", "note": "Its record has doubts on 4 of 6 places.", "r²SCAN": -0.29, "PBEsol": -0.47, "RPBE": -0.27}, {"member": "amorphous TiN", "note": "Its record has doubts on 1 of 4 places.", "r²SCAN": 0.66, "PBEsol": 0.38, "RPBE": 0.65}, {"member": "amorphous TiSi", "note": "In 1 of 6 places it took a host atom's site. Its record has doubts on 1 of 6 places.", "r²SCAN": 0.04, "PBEsol": -0.05, "RPBE": 0.07}, {"member": "amorphous Ti₃₅Al₁₅N₅₀", "note": "In 1 of 6 places it took a host atom's site. Its record has doubts on 1 of 6 places.", "r²SCAN": 0.67, "PBEsol": 0.44, "RPBE": 0.63}, {"member": "amorphous Ti₃₅Si₂₂N₄₃"}, {"member": "amorphous Ti₃₇Al₂₇C₃₆", "note": "Its record has doubts on 2 of 6 places.", "r²SCAN": 0.02, "PBEsol": -0.08, "RPBE": 0.05}, {"member": "amorphous Ti₃₈B₂₅N₃₇", "r²SCAN": 0.37, "PBEsol": 0.13, "RPBE": 0.4}, {"member": "amorphous Ti₄₂C₁₇N₄₁", "r²SCAN": -0.06, "PBEsol": -0.33, "RPBE": -0.03}, {"member": "amorphous Ti₄₂Si₈N₅₀", "note": "In 1 of 6 places it took a host atom's site. Its record has doubts on 1 of 6 places.", "r²SCAN": 0.23, "RPBE": 0.27}, {"member": "amorphous Ti₄₇N₃₃O₂₀", "note": "Its record has doubts on 1 of 6 places.", "r²SCAN": 0.84, "PBEsol": 0.7, "RPBE": 0.89}, {"member": "amorphous Ti₆₀Ni₄₀"}, {"member": "amorphous VN"}, {"member": "amorphous WN", "note": "Its record has doubts on 1 of 6 places.", "r²SCAN": 0.08, "PBEsol": 0.02, "RPBE": 0.26}, {"member": "amorphous WSi₂", "note": "Its record has doubts on 1 of 5 places.", "r²SCAN": 0.5, "PBEsol": 0.32, "RPBE": 0.4}, {"member": "amorphous W₂C", "note": "Its record has doubts on 4 of 6 places.", "r²SCAN": -0.17, "PBEsol": -0.39, "RPBE": -0.19}, {"member": "amorphous W₂N", "note": "Its record has doubts on 3 of 6 places.", "r²SCAN": 0.2, "PBEsol": 0.12, "RPBE": 0.29}, {"member": "amorphous W₃₆Si₁₄N₅₀", "note": "In 1 of 6 places it took a host atom's site. Its record has doubts on 2 of 6 places.", "r²SCAN": -0.64, "PBEsol": -0.7, "RPBE": -0.49}, {"member": "amorphous W₃₉Si₂₃N₃₈", "note": "Its record has doubts on 1 of 6 places.", "r²SCAN": -0.09, "PBEsol": -0.16, "RPBE": -0.04}, {"member": "amorphous W₄N", "PBEsol": -0.12, "RPBE": -0.03}, {"member": "amorphous W₅₀Si₂₀N₃₀", "note": "Its record has doubts on 3 of 6 places.", "r²SCAN": 0.09, "PBEsol": -0.07, "RPBE": 0.17}, {"member": "amorphous W₆₄B₂₀N₁₆", "note": "Its record has doubts on 1 of 6 places.", "r²SCAN": -0.25, "PBEsol": -0.4, "RPBE": -0.24}, {"member": "amorphous ZrB₂", "r²SCAN": -0.28, "PBEsol": -0.54, "RPBE": -0.31}, {"member": "amorphous Zr₄₁Si₁₁N₄₈", "r²SCAN": 0.51, "PBEsol": 0.33, "RPBE": 0.58}]}, {"quantity": "the mean barrier of the lowest single hop that was found from where it came to rest, in eV", "methods_and_checks": [{"for": ["amorphous Al₆₀Ti₄₀", "amorphous Co₅₀Ta₅₀", "amorphous Co₅₀Ti₅₀", "amorphous Co₅₀Zr₅₀", "amorphous Co₅₅W₄₅", "amorphous Cu₅₀Ta₅₀", "amorphous Cu₅₀Zr₅₀", "amorphous Ni₅₀Ta₅₀", "amorphous Ni₅₀Zr₅₀", "amorphous Ni₅₅W₄₅", "amorphous Ni₆₀Nb₄₀", "amorphous Ru₅₀Ta₅₀", "amorphous Ru₅₀Ti₅₀", "amorphous Ru₅₀Zr₅₀", "amorphous Ru₇₀Ta₃₀", "amorphous Ti₆₀Ni₄₀"], "about": "Plane-wave PAW DFT, on paths that a learned potential proposed, in cells of 100 to 120 atoms that learned potentials quenched. The other methods are single points on them, and PBEsol's and RPBE's are scaled to their own volumes. This missed its check. In 16 scored cases in glasses of metals alone, the main method's mean barrier was on average 48% from the measured activation energy of diffusion (Hahn et al., 1987; Dörner and Mehrer, 1991; Sharma et al., 1994; Faupel et al., 2003; Rigoni et al., 2024), and too low in all, where our mark was 20%. So these single hops' barriers and rates shouldn't be taken for those of long-range diffusion. Changes between guests in one glass were off by a mean of 0.18 eV, or 65% of their measured size, and 8 of the 8 over 0.3 eV had the right sign. Ag's mean barrier in CuZr was 32% over a doubtful measurement that we had set aside beforehand. No solution energy was checked. Sites differ, so in nitrides and carbides a case's mean solution energy has a standard error of about 0.24 eV (34% of its typical size), and its mean barrier one of 0.23 eV (18%). In other hosts those are 0.16 eV (26%) and 0.18 eV (16%)."}, {"for": ["amorphous Co₂₀Fe₆₀B₂₀", "amorphous Co₆₉W₁₄P₁₇", "amorphous Ni₈₀P₂₀", "amorphous Pd₈₀Si₂₀", "amorphous Ru₇₂B₂₈", "amorphous Ru₈₀P₂₀"], "about": "Plane-wave PAW DFT, on paths that a learned potential proposed, in cells of 100 to 120 atoms that learned potentials quenched. The other methods are single points on them, and PBEsol's and RPBE's are scaled to their own volumes. This missed its check. In 16 scored cases in Pd–Cu–Si and Fe–Ni–B glasses, the main method's mean barrier was on average 58% from the measured activation energy of diffusion (as tabulated by Faupel et al., Rev. Mod. Phys., 2003), and too low in all, where our mark was 25%. So these single hops' barriers and rates shouldn't be taken for those of long-range diffusion. Changes between guests in one glass were off by a mean of 0.84 eV, or 95% of their measured size, and 29 of the 45 over 0.3 eV had the right sign. No solution energy was checked. Sites differ, so in nitrides and carbides a case's mean solution energy has a standard error of about 0.24 eV (34% of its typical size), and its mean barrier one of 0.23 eV (18%). In other hosts those are 0.16 eV (26%) and 0.18 eV (16%)."}, {"for": ["amorphous Hf₄₁Si₁₁N₄₈", "amorphous MoN", "amorphous Mo₂C", "amorphous Mo₃₆Si₁₈N₄₆", "amorphous NbN", "amorphous Ru₃₇Ta₃₇N₂₆", "amorphous Ru₄₆W₂₈N₂₆", "amorphous TaB₂", "amorphous TaC", "amorphous TaN", "amorphous Ta₂N", "amorphous Ta₃₆Si₁₄N₅₀", "amorphous Ta₃₉Al₁₄N₄₇", "amorphous Ta₄N", "amorphous Ta₄N₅", "amorphous Ta₄₀W₃₅Si₂₅", "amorphous Ta₅₀C₂₅N₂₅", "amorphous Ta₅₀N₃₂O₁₈", "amorphous Ta₅₀Si₂₀N₃₀", "amorphous Ta₇₅Si₂₅", "amorphous TiB₂", "amorphous TiN", "amorphous TiSi", "amorphous Ti₃₅Al₁₅N₅₀", "amorphous Ti₃₅Si₂₂N₄₃", "amorphous Ti₃₇Al₂₇C₃₆", "amorphous Ti₃₈B₂₅N₃₇", "amorphous Ti₄₂C₁₇N₄₁", "amorphous Ti₄₂Si₈N₅₀", "amorphous Ti₄₇N₃₃O₂₀", "amorphous VN", "amorphous WN", "amorphous WSi₂", "amorphous W₂C", "amorphous W₂N", "amorphous W₃₆Si₁₄N₅₀", "amorphous W₃₉Si₂₃N₃₈", "amorphous W₄N", "amorphous W₅₀Si₂₀N₃₀", "amorphous W₆₄B₂₀N₁₆", "amorphous ZrB₂", "amorphous Zr₄₁Si₁₁N₄₈"], "about": "Plane-wave PAW DFT, on paths that a learned potential proposed, in cells of 100 to 120 atoms that learned potentials quenched. The other methods are single points on them, and PBEsol's and RPBE's are scaled to their own volumes. This missed its check. It rests on three loose measurements of Cu's activation energy, with a mark of 25% on average. The last probably includes the energy of solution, and our mean top over the element is 58% under it. We found no value that we could use for amorphous Ta–N, Ta–Si–N, Ti–Si–N, W–N or a carbide. In 32 scored cases in metallic glasses the same barrier was on average 53% off, and too low in all. So these single hops' barriers and rates shouldn't be taken for those of long-range diffusion. No solution energy was checked. Sites differ, so in nitrides and carbides a case's mean solution energy has a standard error of about 0.24 eV (34% of its typical size), and its mean barrier one of 0.23 eV (18%). In other hosts those are 0.16 eV (26%) and 0.18 eV (16%)."}], "members": [{"member": "amorphous Al₆₀Ti₄₀"}, {"member": "amorphous Co₂₀Fe₆₀B₂₀"}, {"member": "amorphous Co₅₀Ta₅₀"}, {"member": "amorphous Co₅₀Ti₅₀"}, {"member": "amorphous Co₅₀Zr₅₀"}, {"member": "amorphous Co₅₅W₄₅"}, {"member": "amorphous Co₆₉W₁₄P₁₇"}, {"member": "amorphous Cu₅₀Ta₅₀", "r²SCAN": 0.91, "PBEsol": 0.91, "RPBE": 0.82}, {"member": "amorphous Cu₅₀Zr₅₀", "r²SCAN": 0.81, "PBEsol": 0.87, "RPBE": 0.79}, {"member": "amorphous Hf₄₁Si₁₁N₄₈", "r²SCAN": 0.84, "PBEsol": 0.79, "RPBE": 0.82}, {"member": "amorphous MoN", "note": "5 of 6 places gave a value. Its record has doubts on 1 of 6 places.", "r²SCAN": 1.17, "PBEsol": 1.04, "RPBE": 1.02}, {"member": "amorphous Mo₂C", "note": "In 1 of 6 places it took a host atom's site.", "r²SCAN": 0.8, "PBEsol": 0.8, "RPBE": 0.74}, {"member": "amorphous Mo₃₆Si₁₈N₄₆"}, {"member": "amorphous NbN", "r²SCAN": 1.26, "PBEsol": 1.36, "RPBE": 1.16}, {"member": "amorphous Ni₅₀Ta₅₀", "r²SCAN": 1.09, "PBEsol": 1.1, "RPBE": 1.06}, {"member": "amorphous Ni₅₀Zr₅₀", "r²SCAN": 0.88, "PBEsol": 0.86, "RPBE": 0.84}, {"member": "amorphous Ni₅₅W₄₅", "r²SCAN": 1.37, "PBEsol": 1.36, "RPBE": 1.23}, {"member": "amorphous Ni₆₀Nb₄₀", "r²SCAN": 1.03, "PBEsol": 1.01, "RPBE": 0.94}, {"member": "amorphous Ni₈₀P₂₀"}, {"member": "amorphous Pd₈₀Si₂₀", "r²SCAN": 0.56, "PBEsol": 0.62, "RPBE": 0.52}, {"member": "amorphous Ru₃₇Ta₃₇N₂₆", "note": "In 1 of 6 places it took a host atom's site. Its record has doubts on 1 of 6 places.", "r²SCAN": 1.22, "PBEsol": 1.16, "RPBE": 1.17}, {"member": "amorphous Ru₄₆W₂₈N₂₆", "note": "In 1 of 6 places it took a host atom's site.", "r²SCAN": 1.11, "PBEsol": 1.22, "RPBE": 1.03}, {"member": "amorphous Ru₅₀Ta₅₀", "r²SCAN": 1.13, "PBEsol": 1.16, "RPBE": 1.04}, {"member": "amorphous Ru₅₀Ti₅₀", "note": "5 of 6 places gave a value. Its record has doubts on 1 of 6 places.", "r²SCAN": 0.79, "PBEsol": 0.89, "RPBE": 0.75}, {"member": "amorphous Ru₅₀Zr₅₀", "r²SCAN": 0.72, "PBEsol": 0.75, "RPBE": 0.68}, {"member": "amorphous Ru₇₀Ta₃₀", "r²SCAN": 1.08, "PBEsol": 1.13, "RPBE": 1.01}, {"member": "amorphous Ru₇₂B₂₈", "r²SCAN": 1.04, "PBEsol": 1.12, "RPBE": 0.98}, {"member": "amorphous Ru₈₀P₂₀", "note": "Its record has doubts on 1 of 6 places.", "r²SCAN": 1.0, "PBEsol": 1.04, "RPBE": 0.92}, {"member": "amorphous TaB₂", "r²SCAN": 0.99, "PBEsol": 0.96, "RPBE": 0.92}, {"member": "amorphous TaC", "note": "Its record has doubts on 2 of 6 places.", "r²SCAN": 0.87, "PBEsol": 0.65, "RPBE": 0.79}, {"member": "amorphous TaN", "r²SCAN": 1.08, "PBEsol": 1.05, "RPBE": 0.99}, {"member": "amorphous Ta₂N", "note": "In 1 of 6 places it took a host atom's site. Its record has doubts on 2 of 6 places.", "r²SCAN": 1.26, "RPBE": 1.14}, {"member": "amorphous Ta₃₆Si₁₄N₅₀", "note": "Its record has doubts on 2 of 6 places.", "r²SCAN": 1.4, "PBEsol": 1.36, "RPBE": 1.36}, {"member": "amorphous Ta₃₉Al₁₄N₄₇", "note": "In 1 of 6 places it took a host atom's site. Its record has doubts on 1 of 6 places.", "r²SCAN": 1.14, "PBEsol": 1.06, "RPBE": 1.06}, {"member": "amorphous Ta₄N", "note": "In 1 of 6 places it took a host atom's site.", "r²SCAN": 1.75, "PBEsol": 1.71, "RPBE": 1.62}, {"member": "amorphous Ta₄N₅", "note": "Its record has doubts on 1 of 6 places.", "r²SCAN": 1.36, "PBEsol": 1.27, "RPBE": 1.26}, {"member": "amorphous Ta₄₀W₃₅Si₂₅", "note": "Its record has doubts on 2 of 6 places.", "r²SCAN": 0.93, "PBEsol": 0.94, "RPBE": 0.86}, {"member": "amorphous Ta₅₀C₂₅N₂₅", "r²SCAN": 1.08, "PBEsol": 1.06, "RPBE": 0.95}, {"member": "amorphous Ta₅₀N₃₂O₁₈", "note": "Its record has doubts on 2 of 6 places.", "r²SCAN": 1.22, "PBEsol": 1.13, "RPBE": 1.04}, {"member": "amorphous Ta₅₀Si₂₀N₃₀", "note": "Its record has doubts on 2 of 6 places.", "r²SCAN": 0.95, "PBEsol": 0.95, "RPBE": 0.86}, {"member": "amorphous Ta₇₅Si₂₅", "r²SCAN": 1.44, "PBEsol": 1.39, "RPBE": 1.3}, {"member": "amorphous TiB₂", "note": "Its record has doubts on 4 of 6 places.", "PBEsol": 1.22, "RPBE": 1.18}, {"member": "amorphous TiN", "note": "Its record has doubts on 1 of 4 places.", "r²SCAN": 1.02, "PBEsol": 1.0, "RPBE": 0.92}, {"member": "amorphous TiSi", "note": "In 1 of 6 places it took a host atom's site. Its record has doubts on 1 of 6 places.", "r²SCAN": 0.81, "PBEsol": 0.81, "RPBE": 0.75}, {"member": "amorphous Ti₃₅Al₁₅N₅₀", "note": "In 1 of 6 places it took a host atom's site. Its record has doubts on 1 of 6 places.", "r²SCAN": 1.13, "PBEsol": 0.93, "RPBE": 1.03}, {"member": "amorphous Ti₃₅Si₂₂N₄₃"}, {"member": "amorphous Ti₃₇Al₂₇C₃₆", "note": "Its record has doubts on 2 of 6 places.", "r²SCAN": 1.17, "PBEsol": 1.2, "RPBE": 1.09}, {"member": "amorphous Ti₃₈B₂₅N₃₇", "r²SCAN": 1.09, "PBEsol": 1.11, "RPBE": 0.98}, {"member": "amorphous Ti₄₂C₁₇N₄₁", "r²SCAN": 1.23, "PBEsol": 1.27, "RPBE": 1.17}, {"member": "amorphous Ti₄₂Si₈N₅₀", "note": "In 1 of 6 places it took a host atom's site. Its record has doubts on 1 of 6 places.", "r²SCAN": 1.33, "PBEsol": 1.31, "RPBE": 1.23}, {"member": "amorphous Ti₄₇N₃₃O₂₀", "note": "Its record has doubts on 1 of 6 places.", "PBEsol": 1.03, "RPBE": 1.06}, {"member": "amorphous Ti₆₀Ni₄₀"}, {"member": "amorphous VN"}, {"member": "amorphous WN", "note": "Its record has doubts on 1 of 6 places.", "r²SCAN": 1.51, "PBEsol": 1.35, "RPBE": 1.29}, {"member": "amorphous WSi₂", "note": "Its record has doubts on 1 of 5 places.", "r²SCAN": 0.92, "PBEsol": 0.95, "RPBE": 0.86}, {"member": "amorphous W₂C", "note": "Its record has doubts on 4 of 6 places.", "r²SCAN": 0.97, "PBEsol": 0.97, "RPBE": 0.9}, {"member": "amorphous W₂N", "note": "Its record has doubts on 3 of 6 places.", "r²SCAN": 1.14, "PBEsol": 1.07, "RPBE": 1.07}, {"member": "amorphous W₃₆Si₁₄N₅₀", "note": "5 of 6 places gave a value. In 1 of 6 places it took a host atom's site. Its record has doubts on 2 of 6 places.", "r²SCAN": 1.36, "PBEsol": 1.35, "RPBE": 1.29}, {"member": "amorphous W₃₉Si₂₃N₃₈", "note": "Its record has doubts on 1 of 6 places.", "PBEsol": 1.05, "RPBE": 1.12}, {"member": "amorphous W₄N", "r²SCAN": 1.01, "PBEsol": 0.95, "RPBE": 0.91}, {"member": "amorphous W₅₀Si₂₀N₃₀", "note": "Its record has doubts on 3 of 6 places.", "r²SCAN": 1.02, "PBEsol": 0.97, "RPBE": 0.93}, {"member": "amorphous W₆₄B₂₀N₁₆", "note": "Its record has doubts on 1 of 6 places.", "r²SCAN": 1.31, "PBEsol": 1.27, "RPBE": 1.27}, {"member": "amorphous ZrB₂", "r²SCAN": 1.16, "PBEsol": 1.28, "RPBE": 1.12}, {"member": "amorphous Zr₄₁Si₁₁N₄₈", "r²SCAN": 1.06, "PBEsol": 1.13, "RPBE": 1.01}]}, {"quantity": "the mean energy at that hop's top, against the guest's element, in eV", "methods_and_checks": [{"for": ["amorphous Al₆₀Ti₄₀", "amorphous Co₅₀Ta₅₀", "amorphous Co₅₀Ti₅₀", "amorphous Co₅₀Zr₅₀", "amorphous Co₅₅W₄₅", "amorphous Cu₅₀Ta₅₀", "amorphous Cu₅₀Zr₅₀", "amorphous Ni₅₀Ta₅₀", "amorphous Ni₅₀Zr₅₀", "amorphous Ni₅₅W₄₅", "amorphous Ni₆₀Nb₄₀", "amorphous Ru₅₀Ta₅₀", "amorphous Ru₅₀Ti₅₀", "amorphous Ru₅₀Zr₅₀", "amorphous Ru₇₀Ta₃₀", "amorphous Ti₆₀Ni₄₀"], "about": "Plane-wave PAW DFT, on paths that a learned potential proposed, in cells of 100 to 120 atoms that learned potentials quenched. The other methods are single points on them, and PBEsol's and RPBE's are scaled to their own volumes. This missed its check. In 16 scored cases in glasses of metals alone, the main method's mean barrier was on average 48% from the measured activation energy of diffusion (Hahn et al., 1987; Dörner and Mehrer, 1991; Sharma et al., 1994; Faupel et al., 2003; Rigoni et al., 2024), and too low in all, where our mark was 20%. So these single hops' barriers and rates shouldn't be taken for those of long-range diffusion. Changes between guests in one glass were off by a mean of 0.18 eV, or 65% of their measured size, and 8 of the 8 over 0.3 eV had the right sign. Ag's mean barrier in CuZr was 32% over a doubtful measurement that we had set aside beforehand. No solution energy was checked. Sites differ, so in nitrides and carbides a case's mean solution energy has a standard error of about 0.24 eV (34% of its typical size), and its mean barrier one of 0.23 eV (18%). In other hosts those are 0.16 eV (26%) and 0.18 eV (16%)."}, {"for": ["amorphous Co₂₀Fe₆₀B₂₀", "amorphous Co₆₉W₁₄P₁₇", "amorphous Ni₈₀P₂₀", "amorphous Pd₈₀Si₂₀", "amorphous Ru₇₂B₂₈", "amorphous Ru₈₀P₂₀"], "about": "Plane-wave PAW DFT, on paths that a learned potential proposed, in cells of 100 to 120 atoms that learned potentials quenched. The other methods are single points on them, and PBEsol's and RPBE's are scaled to their own volumes. This missed its check. In 16 scored cases in Pd–Cu–Si and Fe–Ni–B glasses, the main method's mean barrier was on average 58% from the measured activation energy of diffusion (as tabulated by Faupel et al., Rev. Mod. Phys., 2003), and too low in all, where our mark was 25%. So these single hops' barriers and rates shouldn't be taken for those of long-range diffusion. Changes between guests in one glass were off by a mean of 0.84 eV, or 95% of their measured size, and 29 of the 45 over 0.3 eV had the right sign. No solution energy was checked. Sites differ, so in nitrides and carbides a case's mean solution energy has a standard error of about 0.24 eV (34% of its typical size), and its mean barrier one of 0.23 eV (18%). In other hosts those are 0.16 eV (26%) and 0.18 eV (16%)."}, {"for": ["amorphous Hf₄₁Si₁₁N₄₈", "amorphous MoN", "amorphous Mo₂C", "amorphous Mo₃₆Si₁₈N₄₆", "amorphous NbN", "amorphous Ru₃₇Ta₃₇N₂₆", "amorphous Ru₄₆W₂₈N₂₆", "amorphous TaB₂", "amorphous TaC", "amorphous TaN", "amorphous Ta₂N", "amorphous Ta₃₆Si₁₄N₅₀", "amorphous Ta₃₉Al₁₄N₄₇", "amorphous Ta₄N", "amorphous Ta₄N₅", "amorphous Ta₄₀W₃₅Si₂₅", "amorphous Ta₅₀C₂₅N₂₅", "amorphous Ta₅₀N₃₂O₁₈", "amorphous Ta₅₀Si₂₀N₃₀", "amorphous Ta₇₅Si₂₅", "amorphous TiB₂", "amorphous TiN", "amorphous TiSi", "amorphous Ti₃₅Al₁₅N₅₀", "amorphous Ti₃₅Si₂₂N₄₃", "amorphous Ti₃₇Al₂₇C₃₆", "amorphous Ti₃₈B₂₅N₃₇", "amorphous Ti₄₂C₁₇N₄₁", "amorphous Ti₄₂Si₈N₅₀", "amorphous Ti₄₇N₃₃O₂₀", "amorphous VN", "amorphous WN", "amorphous WSi₂", "amorphous W₂C", "amorphous W₂N", "amorphous W₃₆Si₁₄N₅₀", "amorphous W₃₉Si₂₃N₃₈", "amorphous W₄N", "amorphous W₅₀Si₂₀N₃₀", "amorphous W₆₄B₂₀N₁₆", "amorphous ZrB₂", "amorphous Zr₄₁Si₁₁N₄₈"], "about": "Plane-wave PAW DFT, on paths that a learned potential proposed, in cells of 100 to 120 atoms that learned potentials quenched. The other methods are single points on them, and PBEsol's and RPBE's are scaled to their own volumes. This missed its check. It rests on three loose measurements of Cu's activation energy, with a mark of 25% on average. The last probably includes the energy of solution, and our mean top over the element is 58% under it. We found no value that we could use for amorphous Ta–N, Ta–Si–N, Ti–Si–N, W–N or a carbide. In 32 scored cases in metallic glasses the same barrier was on average 53% off, and too low in all. So these single hops' barriers and rates shouldn't be taken for those of long-range diffusion. No solution energy was checked. Sites differ, so in nitrides and carbides a case's mean solution energy has a standard error of about 0.24 eV (34% of its typical size), and its mean barrier one of 0.23 eV (18%). In other hosts those are 0.16 eV (26%) and 0.18 eV (16%)."}], "members": [{"member": "amorphous Al₆₀Ti₄₀"}, {"member": "amorphous Co₂₀Fe₆₀B₂₀"}, {"member": "amorphous Co₅₀Ta₅₀"}, {"member": "amorphous Co₅₀Ti₅₀"}, {"member": "amorphous Co₅₀Zr₅₀"}, {"member": "amorphous Co₅₅W₄₅"}, {"member": "amorphous Co₆₉W₁₄P₁₇"}, {"member": "amorphous Cu₅₀Ta₅₀", "r²SCAN": 0.32, "PBEsol": 0.32, "RPBE": 0.37}, {"member": "amorphous Cu₅₀Zr₅₀", "r²SCAN": 0.09, "PBEsol": 0.16, "RPBE": 0.15}, {"member": "amorphous Hf₄₁Si₁₁N₄₈", "r²SCAN": 1.4, "PBEsol": 1.3, "RPBE": 1.4}, {"member": "amorphous MoN", "note": "5 of 6 places gave a value. Its record has doubts on 1 of 6 places.", "r²SCAN": 0.83, "PBEsol": 0.6, "RPBE": 0.84}, {"member": "amorphous Mo₂C", "note": "In 1 of 6 places it took a host atom's site.", "r²SCAN": 0.71, "PBEsol": 0.57, "RPBE": 0.62}, {"member": "amorphous Mo₃₆Si₁₈N₄₆"}, {"member": "amorphous NbN", "r²SCAN": 1.59, "PBEsol": 1.51, "RPBE": 1.57}, {"member": "amorphous Ni₅₀Ta₅₀", "r²SCAN": 0.1, "PBEsol": 0.12, "RPBE": 0.16}, {"member": "amorphous Ni₅₀Zr₅₀", "r²SCAN": -0.12, "PBEsol": -0.09, "RPBE": -0.03}, {"member": "amorphous Ni₅₅W₄₅", "r²SCAN": 0.11, "PBEsol": 0.08, "RPBE": 0.12}, {"member": "amorphous Ni₆₀Nb₄₀", "r²SCAN": 0.1, "PBEsol": 0.06, "RPBE": 0.1}, {"member": "amorphous Ni₈₀P₂₀"}, {"member": "amorphous Pd₈₀Si₂₀", "r²SCAN": 0.35, "PBEsol": 0.17, "RPBE": 0.3}, {"member": "amorphous Ru₃₇Ta₃₇N₂₆", "note": "In 1 of 6 places it took a host atom's site. Its record has doubts on 1 of 6 places.", "r²SCAN": 1.42, "PBEsol": 1.22, "RPBE": 1.35}, {"member": "amorphous Ru₄₆W₂₈N₂₆", "note": "In 1 of 6 places it took a host atom's site.", "r²SCAN": 0.4, "PBEsol": 0.46, "RPBE": 0.45}, {"member": "amorphous Ru₅₀Ta₅₀", "PBEsol": -0.04, "RPBE": -0.02}, {"member": "amorphous Ru₅₀Ti₅₀", "note": "5 of 6 places gave a value. Its record has doubts on 1 of 6 places.", "r²SCAN": 0.07, "PBEsol": 0.09, "RPBE": 0.07}, {"member": "amorphous Ru₅₀Zr₅₀", "r²SCAN": -0.06, "PBEsol": -0.05, "RPBE": -0.03}, {"member": "amorphous Ru₇₀Ta₃₀", "r²SCAN": 0.08, "PBEsol": 0.1, "RPBE": 0.07}, {"member": "amorphous Ru₇₂B₂₈", "PBEsol": 0.31, "RPBE": 0.31}, {"member": "amorphous Ru₈₀P₂₀", "note": "Its record has doubts on 1 of 6 places.", "r²SCAN": 0.52, "PBEsol": 0.43, "RPBE": 0.44}, {"member": "amorphous TaB₂", "r²SCAN": 1.45, "PBEsol": 1.16, "RPBE": 1.3}, {"member": "amorphous TaC", "note": "Its record has doubts on 2 of 6 places.", "r²SCAN": 1.11, "PBEsol": 0.64, "RPBE": 0.98}, {"member": "amorphous TaN", "r²SCAN": 1.61, "PBEsol": 1.33, "RPBE": 1.57}, {"member": "amorphous Ta₂N", "note": "In 1 of 6 places it took a host atom's site. Its record has doubts on 2 of 6 places.", "r²SCAN": 0.84, "PBEsol": 0.77, "RPBE": 0.8}, {"member": "amorphous Ta₃₆Si₁₄N₅₀", "note": "Its record has doubts on 2 of 6 places.", "r²SCAN": 1.42, "PBEsol": 1.21, "RPBE": 1.46}, {"member": "amorphous Ta₃₉Al₁₄N₄₇", "note": "In 1 of 6 places it took a host atom's site. Its record has doubts on 1 of 6 places.", "r²SCAN": 2.0, "PBEsol": 1.84, "RPBE": 1.91}, {"member": "amorphous Ta₄N", "note": "In 1 of 6 places it took a host atom's site.", "r²SCAN": 0.45, "PBEsol": 0.42, "RPBE": 0.45}, {"member": "amorphous Ta₄N₅", "note": "Its record has doubts on 1 of 6 places.", "r²SCAN": 1.7, "PBEsol": 1.32, "RPBE": 1.66}, {"member": "amorphous Ta₄₀W₃₅Si₂₅", "note": "Its record has doubts on 2 of 6 places.", "r²SCAN": 0.4, "PBEsol": 0.32, "RPBE": 0.38}, {"member": "amorphous Ta₅₀C₂₅N₂₅", "r²SCAN": 1.11, "PBEsol": 0.79, "RPBE": 1.02}, {"member": "amorphous Ta₅₀N₃₂O₁₈", "note": "Its record has doubts on 2 of 6 places.", "r²SCAN": 1.39, "PBEsol": 1.21, "RPBE": 1.39}, {"member": "amorphous Ta₅₀Si₂₀N₃₀", "note": "Its record has doubts on 2 of 6 places.", "r²SCAN": 1.34, "PBEsol": 1.25, "RPBE": 1.27}, {"member": "amorphous Ta₇₅Si₂₅", "r²SCAN": 0.74, "PBEsol": 0.65, "RPBE": 0.67}, {"member": "amorphous TiB₂", "note": "Its record has doubts on 4 of 6 places.", "r²SCAN": 0.96, "PBEsol": 0.75, "RPBE": 0.91}, {"member": "amorphous TiN", "note": "Its record has doubts on 1 of 4 places.", "r²SCAN": 1.68, "PBEsol": 1.38, "RPBE": 1.57}, {"member": "amorphous TiSi", "note": "In 1 of 6 places it took a host atom's site. Its record has doubts on 1 of 6 places.", "r²SCAN": 0.84, "PBEsol": 0.76, "RPBE": 0.82}, {"member": "amorphous Ti₃₅Al₁₅N₅₀", "note": "In 1 of 6 places it took a host atom's site. Its record has doubts on 1 of 6 places.", "r²SCAN": 1.81, "PBEsol": 1.38, "RPBE": 1.66}, {"member": "amorphous Ti₃₅Si₂₂N₄₃"}, {"member": "amorphous Ti₃₇Al₂₇C₃₆", "note": "Its record has doubts on 2 of 6 places.", "r²SCAN": 1.19, "PBEsol": 1.11}, {"member": "amorphous Ti₃₈B₂₅N₃₇", "r²SCAN": 1.46, "RPBE": 1.38}, {"member": "amorphous Ti₄₂C₁₇N₄₁", "r²SCAN": 1.17, "PBEsol": 0.94, "RPBE": 1.14}, {"member": "amorphous Ti₄₂Si₈N₅₀", "note": "In 1 of 6 places it took a host atom's site. Its record has doubts on 1 of 6 places.", "r²SCAN": 1.57, "PBEsol": 1.31, "RPBE": 1.51}, {"member": "amorphous Ti₄₇N₃₃O₂₀", "note": "Its record has doubts on 1 of 6 places.", "r²SCAN": 1.98, "PBEsol": 1.73, "RPBE": 1.95}, {"member": "amorphous Ti₆₀Ni₄₀"}, {"member": "amorphous VN"}, {"member": "amorphous WN", "note": "Its record has doubts on 1 of 6 places.", "r²SCAN": 1.59, "PBEsol": 1.37, "RPBE": 1.56}, {"member": "amorphous WSi₂", "note": "Its record has doubts on 1 of 5 places.", "r²SCAN": 1.43, "PBEsol": 1.27, "RPBE": 1.26}, {"member": "amorphous W₂C", "note": "Its record has doubts on 4 of 6 places.", "r²SCAN": 0.8, "PBEsol": 0.57, "RPBE": 0.71}, {"member": "amorphous W₂N", "note": "Its record has doubts on 3 of 6 places.", "r²SCAN": 1.34, "PBEsol": 1.19, "RPBE": 1.36}, {"member": "amorphous W₃₆Si₁₄N₅₀", "note": "5 of 6 places gave a value. In 1 of 6 places it took a host atom's site. Its record has doubts on 2 of 6 places.", "r²SCAN": 1.06, "PBEsol": 0.98, "RPBE": 1.08}, {"member": "amorphous W₃₉Si₂₃N₃₈", "note": "Its record has doubts on 1 of 6 places.", "PBEsol": 0.89, "RPBE": 1.08}, {"member": "amorphous W₄N", "r²SCAN": 1.0, "PBEsol": 0.84, "RPBE": 0.88}, {"member": "amorphous W₅₀Si₂₀N₃₀", "note": "Its record has doubts on 3 of 6 places.", "r²SCAN": 1.11, "PBEsol": 0.91, "RPBE": 1.1}, {"member": "amorphous W₆₄B₂₀N₁₆", "note": "Its record has doubts on 1 of 6 places.", "r²SCAN": 1.07, "PBEsol": 0.87, "RPBE": 1.03}, {"member": "amorphous ZrB₂", "r²SCAN": 0.88, "PBEsol": 0.74, "RPBE": 0.81}, {"member": "amorphous Zr₄₁Si₁₁N₄₈", "r²SCAN": 1.57, "PBEsol": 1.46, "RPBE": 1.59}]}]}